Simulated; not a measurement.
{"formula": "Ca2Fe2Si2N", "space_group": "C2/m", "property": "electric field gradients and quadrupole couplings", "method": {"name": "r²SCAN", "program": "dft", "known_error": "In our tests on 74 crystals, none a known magnet or with a U, 83 quadrupole couplings lay typically 10% from the measured ones, but small ones can be far off, and in four salts with nearly degenerate d orbitals Fe's Mössbauer splittings were mostly 1.6 to 3 times too large."}, "notes": ["The gradients are for atoms at rest. Vzz is the tensor's principal value of largest size. A coupling is the size of eQVzz/h, for the isotope's tabulated quadrupole moment Q (Stone, IAEA, INDC(NDS)-0833, 2021).", "The gradients are those of the magnetic state, whose order, uneven filling of the orbitals or slight distortion can give a site a gradient or an asymmetry that the structure's symmetry forbids. Where it makes a site's atoms differ, the largest is given. An NQR line leaves out the hyperfine field of that order, which would split it.", "The remaining notes are on the crystal's structure and ground state.", "r²SCAN can give a metal moments that are too large, or that the real one lacks, and can choose the wrong order."], "caution": "Some of these results are doubtful; see the notes after them.", "structure": {"cell": {"a": 10.853, "b": 3.913, "c": 6.983, "beta": 130.63}, "sites": [["Ca", "4i", 0.4363, 0, 0.7131], ["Fe", "4i", 0.1974, 0, 0.0879], ["Si", "4i", 0.1496, 0, 0.7042], ["N", "2a", 0, 0, 0]], "relaxed_in": "r²SCAN", "starting_structure": "a calculated one, made by putting other elements into a structure from the Materials Project or the Crystallography Open Database and relaxing it with the learned potential PET-OMat"}, "values": {"sites": {"Ca": {"Vzz_1e21_V_per_m2": 0.53, "asymmetry": 0.7, "isotope": "43Ca", "quadrupole_coupling_size_MHz": 0.524, "highest_NQR_line_MHz": 0.107}, "Fe": {"Vzz_1e21_V_per_m2": 1.09, "asymmetry": 0.78}, "Si": {"Vzz_1e21_V_per_m2": 2.84, "asymmetry": 0.53}, "N": {"Vzz_1e21_V_per_m2": -1.96, "asymmetry": 0.55, "Vzz_axis": "towards a neighbouring Fe", "isotope": "14N", "quadrupole_coupling_size_MHz": 0.966, "highest_NQR_line_MHz": 0.857}}}, "ground_state": {"method": "r²SCAN", "program": "dft", "energy_above_hull_meV_per_atom": 106, "magnetic_order": "antiferromagnetic"}, "notes_on_the_results": {"notes": ["By Löwdin's projections, N's p orbital along the axis of Vzz holds 1.43 electrons, and the two across it 1.41 each on average. These counts move charge from anions to cations, so they compare only between sites with like neighbours, and to about 0.03 electron. In our tests an imbalance of under 0.2 electron followed the gradient poorly.", "At Ca, Fe and Si, a coarser mesh of k-points may change the gradient by up to a quarter, or by 0.04 × 10²¹ V/m² where it is small.", "The remaining notes are on the crystal's structure and ground state.", "In its magnetic order, a distortion strains the crystal by up to 0.3% and shifts atoms by up to 0.01 Å, which is averaged out in the structure that is given."]}, "run_times": {"this_property": ["r²SCAN single point with electric field gradients, 2 runs (14 atoms, spin-polarised): 77 s (486 k-points) and 1.7 min (847 k-points) on 16 vCPUs (AMD EPYC).", "r²SCAN single point (14 atoms, 480 k-points, spin-polarised): 1.8 min on 16 vCPUs (AMD EPYC).", "Together these used 76 vCPU-minutes."]}}